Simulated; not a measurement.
{"formula": "YNiSb", "space_group": "F-43m", "property": "point defect", "of": {"defect": "Te on Sb's site"}, "method": {"name": "r²SCAN supercell at one k-point, searched from several starting structures in PBEsol, corrected for its size, and set against HSE06's band edges", "program": "VASP 6.6.1, with our DFT code for the band edges and the permittivity, and pydefect 0.10.1 for the correction"}, "notes": ["Charges from +1 to −1 were calculated, in a supercell of 48 atoms whose images lie 11.0 Å apart. There, at one mean-value k-point, away from Γ, VASP relaxed ten defect structures with PBEsol, and then, with r²SCAN, the best at each charge that the defect held. A relaxation stops, often at its first step in the second functional, once it is predicted to gain under 4 meV more in the first or 8 meV in the second, and that gain is counted. One that runs out of steps may have up to 50 meV left. The size correction (after Kumagai and Oba) uses a static permittivity of 19.7.", "Only the nearest neighbours are listed, so longer bonds may be left out."], "caution": "Some of these results are doubtful; see the notes after them.", "values": {"host_band_gap_eV": 0.44, "stable_charges": [1, 0], "transition_levels": [{"charges": "+1/0", "above_valence_band_eV": 0.41, "below_conduction_band_eV": 0.03, "kind": "shallow donor"}], "formation_energy_with_fermi_level_at_valence_band_top_eV": {"+1": 0.21, "0": 0.62}, "formation_energy_with_fermi_level_in_mid_gap_eV": 0.43, "growth_for_these_energies": {"favours_the_defect": "most", "chemical_potentials_from_elements_at_0_K_eV": {"Te": -2.04, "Sb": -1.65}, "in_equilibrium_with": ["solid YNi₅ from the Materials Project", "solid Y₃Te₄ (structure by analogy)", "solid Y₃Sb₂Te from OQMD"]}}, "structure": {"cell": {"a": 6.33}, "sites": [["Y", "4a", 0, 0, 0], ["Ni", "4c", 0.25, 0.25, 0.25], ["Sb", "4b", 0.5, 0.5, 0.5]], "relaxed_in": "r²SCAN", "starting_structure": "a measured one from the Crystallography Open Database"}, "ground_state": {"method": "r²SCAN", "program": "our DFT code", "energy_above_hull_meV_per_atom": 0, "magnetic_order": "none"}, "notes_on_the_results": {"notes": ["Aligned by the mean electrostatic potential, HSE06's valence-band top lies 0.12 eV below r²SCAN's, and its conduction-band bottom 0.06 eV below r²SCAN's, whose gap is 0.38 eV with the supercell's settings. These values leave out spin–orbit coupling, which narrows the ground state's gap by 0.04 eV. Unless it is said below, a deep level stays put while those edges move, so its depth changes by that edge's shift.", "The level (+1/0) is shallow: no deeper state of its electron was found by a search that began in PBEsol, and a hydrogen-like model with a calculated band mass of 0.76 free-electron masses binds it by roughly 0.027 eV.", "At a charge of +1, it has 4 Ni at 2.74 Å and 6 Y at 3.19 Å, where Sb had 4 Ni at 2.74 Å and 6 Y at 3.17 Å.", "This method can miss carriers that trap themselves on low-spin Co in its oxides, so it may miss one on Ni here, and a shallow level may in truth be deep. At a charge of −1 the extra electrons spread widely from each of the search's usual starting structures that settled in PBEsol, whose conduction band lies too low. So four distorted starting structures were relaxed again at a k-point where that band lies 0.52 eV higher. None gave a settled structure with those electrons localised in the gap. A DX centre isn't ruled out.", "The remaining notes are on the crystal's structure and ground state.", "Without spin–orbit coupling, a narrow gap in r²SCAN of a compound of Sb, Te, Hg or Tl can be too wide as well as too narrow."], "on_the_method": {"known_error": "Twenty donors' levels were 0.15 eV from measured ones on average, but the seven deeper than 0.1 eV were 0.4 off and the worst 1.4; formation energies were 0.5 eV off for Schottky and Frenkel pairs, nearly all in halides, and a like calculation of neutral oxygen vacancies was 0.8 eV off."}}, "run_times": {"this_property": ["Our DFT code, r²SCAN single point (3 atoms, 5×5×5 k-mesh): 6 s on 4 vCPUs (AMD EPYC).", "Our DFT code, HSE06 single point with band energies (3 atoms, 6×6×6 k-mesh, bands at 1 k-point): 15 s on 16 vCPUs (AMD EPYC).", "Our DFT code, r²SCAN single point with band energies (3 atoms, 7×7×7 k-mesh, bands at 4 k-points): 5 s on 4 vCPUs (AMD EPYC).", "Our DFT code, r²SCAN DFPT Γ-point phonons, permittivity and Born charges with their ground state (3 atoms, 7×7×7 k-mesh, further k-points of its own for the field's response): 22 s on 4 vCPUs (AMD EPYC).", "pydefect, finite-size charge corrections, 9 runs: 2 to 3 s each on 4 vCPUs (AMD EPYC), summing to 22 s.", "Its runs, timed or not, include those on the perfect crystal, and any on an element, but not those behind its hull of competing phases."]}}